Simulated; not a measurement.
{"formula": "PbZnVO4(OH)", "space_group": "Pnma", "property": "band gap", "method": {"name": "HSE06, without phonons or spin–orbit coupling, but for the values that name the coupling", "program": "dft"}, "notes": ["The change that spin–orbit coupling makes to the gap is from HSE06 made self-consistent with it."], "structure": {"cell": {"a": 7.584, "b": 6.064, "c": 9.406}, "sites": [["Pb", "4c", 0.1295, 0.25, 0.3257], ["Zn", "4a", 0, 0, 0], ["V", "4c", 0.1344, 0.25, 0.6895], ["O", "4c", 0.1457, 0.25, 0.0681], ["O", "4c", 0.3127, 0.25, 0.5733], ["O", "4c", 0.4562, 0.25, 0.9146], ["O", "8d", 0.1261, 0.0114, 0.7925], ["H", "4c", 0.2584, 0.25, 0.0169]], "relaxed_in": "r²SCAN", "starting_structure": "a calculated one from the Materials Project"}, "values": {"band_gap_eV": 4.12, "gap_type": "direct", "valence_top_at": "Γ", "conduction_bottom_at": "Γ", "least_direct_gap_eV": 4.12, "band_gap_with_spin_orbit_eV": 4.01, "least_direct_gap_with_spin_orbit_eV": 4.01}, "ground_state": {"method": "r²SCAN", "program": "dft", "energy_above_hull_meV_per_atom": 0, "band_gap_eV": 3.14, "band_gap_with_spin_orbit_eV": 3.06, "magnetic_order": "none"}, "notes_on_the_results": {"on_the_method": {"known_error": "In our tests on 35 oxides of early transition metals to which it gave over 4 eV, HSE06's gap was always wider than the measured one, mostly an edge of absorption, by 1.0 eV on average."}}, "run_times": {"this_property": ["HSE06 single point with band energies (36 atoms, 18 k-points, bands at 6 k-points): 30 s on 16 vCPUs (AMD EPYC).", "HSE06 single point (36 atoms, 12 k-points): 16 s on 16 vCPUs (AMD EPYC).", "HSE06+SOC single point (36 atoms, 12 k-points): 59 s on 32 vCPUs (AMD EPYC).", "Together these used 44 vCPU-minutes."]}}